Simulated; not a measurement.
{"formula": "CaCuScTeSe2", "space_group": "Cmcm", "property": "infrared spectrum", "method": {"name": "r²SCAN, from the harmonic vibrations at Γ and the Born charges", "program": "dft", "known_error": "In our tests of r²SCAN on 200 measured infrared and Raman lines of 41 crystals, half of the frequencies were within 1.6% and nine in ten within 7%, soft ones worst, but no intensity was compared with a measurement."}, "notes": ["By symmetry, the optical modes are 5Ag + 4B1g + B2g + 5B3g, seen in Raman spectra alone; 6B1u + 6B2u + 4B3u, seen in infrared spectra alone; and 2Au, seen in neither.", "Only a few kinds of bond are examined in naming a mode's motion, so it may also stretch others.", "The lines are at their harmonic, transverse frequencies. Stability away from Γ wasn't calculated. Intensities are areas, averaged over directions and for a mole of the formula as it's written. A relative one has the largest as 100, and is null where symmetry forbids the line. Brackets give the direction of the field that is absorbed. Only the main shares of the kinetic energy are given.", "The values leave out spin–orbit coupling.", "The remaining notes are on the crystal's structure and ground state.", "r²SCAN puts Cu's and Ag's filled d levels too high, so such a compound's gap is typically 0.6 to 1.1 eV too narrow, and can close."], "structure": {"cell": {"a": 3.955, "b": 13.538, "c": 10.691}, "sites": [["Ca", "4c", 0, 0.2161, 0.25], ["Cu", "4c", 0, 0.5243, 0.25], ["Sc", "4a", 0, 0, 0], ["Te", "4c", 0, 0.9018, 0.25], ["Se", "8f", 0, 0.3707, 0.5678]], "relaxed_in": "r²SCAN", "starting_structure": "a calculated one from the Open Quantum Materials Database"}, "values": {"infrared_active_lines": 16, "strongest_line_cm-1": 166, "its_intensity_km_per_mol": 874, "total_intensity_km_per_mol": 2365, "highest_polar_longitudinal_frequency_cm-1": 271, "lines": [{"frequency_cm-1": 52, "symmetry": "B1g", "relative_intensity": null, "raman_active": true, "kinetic_energy": "Te 51%, Cu 40%"}, {"frequency_cm-1": 54, "symmetry": "B1u (∥ c)", "relative_intensity": 0, "raman_active": false, "kinetic_energy": "Se 47%, Ca 22%, Sc 17%"}, {"frequency_cm-1": 63, "symmetry": "Ag", "relative_intensity": null, "raman_active": true, "kinetic_energy": "Te 41%, Cu 31%, Se 20%"}, {"frequency_cm-1": 67, "symmetry": "B3g", "relative_intensity": null, "raman_active": true, "kinetic_energy": "Se 49%, Cu 40%"}, {"frequency_cm-1": 68, "symmetry": "Au", "relative_intensity": null, "raman_active": false, "kinetic_energy": "Se 72%, Sc 28%"}, {"frequency_cm-1": 68, "symmetry": "B3u (∥ a)", "relative_intensity": 0, "raman_active": false, "kinetic_energy": "Cu 34%, Se 32%, Te 21%"}, {"frequency_cm-1": 77, "symmetry": "B1u (∥ c)", "relative_intensity": 0, "raman_active": false, "kinetic_energy": "Te 37%, Cu 35%, Se 21%"}, {"frequency_cm-1": 105, "symmetry": "B1g", "relative_intensity": null, "raman_active": true, "kinetic_energy": "Se 68%, Ca 23%"}, {"frequency_cm-1": 107, "symmetry": "B3g", "relative_intensity": null, "raman_active": true, "kinetic_energy": "Te 89%"}, {"frequency_cm-1": 107, "symmetry": "B2u (∥ b)", "relative_intensity": 0, "raman_active": false, "kinetic_energy": "Se 52%, Cu 24%"}, {"frequency_cm-1": 115, "symmetry": "B3g", "relative_intensity": null, "raman_active": true, "kinetic_energy": "Ca 49%, Se 28%, Cu 17%"}, {"frequency_cm-1": 121, "symmetry": "B2g", "relative_intensity": null, "raman_active": true, "kinetic_energy": "Se 100%"}, {"frequency_cm-1": 135, "symmetry": "B1u (∥ c)", "relative_intensity": 55, "raman_active": false, "kinetic_energy": "Ca 53%, Se 25%, Sc 16%"}, {"frequency_cm-1": 136, "symmetry": "Ag", "relative_intensity": null, "raman_active": true, "kinetic_energy": "Ca 50%, Se 36%"}, {"frequency_cm-1": 141, "symmetry": "B3u (∥ a)", "relative_intensity": 3, "raman_active": false, "kinetic_energy": "Ca 54%, Sc 41%"}, {"frequency_cm-1": 141, "symmetry": "B2u (∥ b)", "relative_intensity": 21, "raman_active": false, "kinetic_energy": "Se 42%, Ca 36%, Te 19%"}, {"frequency_cm-1": 151, "symmetry": "B1u (∥ c)", "relative_intensity": 28, "raman_active": false, "kinetic_energy": "Sc 64%, Te 17%"}, {"frequency_cm-1": 153, "symmetry": "Au", "relative_intensity": null, "raman_active": false, "kinetic_energy": "Sc 72%, Se 28%"}, {"frequency_cm-1": 155, "symmetry": "B3u (∥ a)", "relative_intensity": 6, "raman_active": false, "kinetic_energy": "Cu 46%, Te 37%", "motion": "stretches Cu–Te"}, {"frequency_cm-1": 155, "symmetry": "B1g", "relative_intensity": null, "raman_active": true, "kinetic_energy": "Cu 50%, Te 39%", "motion": "stretches Cu–Te"}, {"frequency_cm-1": 157, "symmetry": "B2u (∥ b)", "relative_intensity": 24, "raman_active": false, "kinetic_energy": "Te 38%, Ca 36%, Cu 22%"}, {"frequency_cm-1": 159, "symmetry": "B1g", "relative_intensity": null, "raman_active": true, "kinetic_energy": "Ca 67%, Se 22%"}, {"frequency_cm-1": 160, "symmetry": "Ag", "relative_intensity": null, "raman_active": true, "kinetic_energy": "Te 52%, Ca 27%, Cu 17%"}, {"frequency_cm-1": 166, "symmetry": "B3u (∥ a)", "relative_intensity": 100, "raman_active": false, "kinetic_energy": "Sc 35%, Ca 30%, Se 20%"}, {"frequency_cm-1": 171, "symmetry": "Ag", "relative_intensity": null, "raman_active": true, "kinetic_energy": "Se 89%"}, {"frequency_cm-1": 176, "symmetry": "B2u (∥ b)", "relative_intensity": 9, "raman_active": false, "kinetic_energy": "Sc 43%, Se 29%, Cu 19%"}, {"frequency_cm-1": 177, "symmetry": "B3g", "relative_intensity": null, "raman_active": true, "kinetic_energy": "Se 66%, Ca 25%"}, {"frequency_cm-1": 186, "symmetry": "B1u (∥ c)", "relative_intensity": 11, "raman_active": false, "kinetic_energy": "Se 47%, Cu 42%", "motion": "stretches Cu–Se"}, {"frequency_cm-1": 197, "symmetry": "Ag", "relative_intensity": null, "raman_active": true, "kinetic_energy": "Se 51%, Cu 41%", "motion": "stretches Cu–Se"}, {"frequency_cm-1": 200, "symmetry": "B3g", "relative_intensity": null, "raman_active": true, "kinetic_energy": "Se 49%, Cu 33%, Ca 18%", "motion": "stretches Cu–Se"}, {"frequency_cm-1": 224, "symmetry": "B2u (∥ b)", "relative_intensity": 0, "raman_active": false, "kinetic_energy": "Sc 52%, Se 23%, Cu 18%"}, {"frequency_cm-1": 236, "symmetry": "B1u (∥ c)", "relative_intensity": 5, "raman_active": false, "kinetic_energy": "Sc 77%, Se 16%"}, {"frequency_cm-1": 260, "symmetry": "B2u (∥ b)", "relative_intensity": 7, "raman_active": false, "kinetic_energy": "Sc 80%, Se 15%"}]}, "ground_state": {"method": "r²SCAN", "program": "dft", "energy_above_hull_meV_per_atom": 61, "magnetic_order": "none"}, "notes_on_the_results": {"notes": ["The Born charges, as means over directions and each element's atoms, are 2.93 for Ca, 0.31 for Cu, 3.90 for Sc, −2.24 for Te and −2.45 for Se. A line's dipole needn't follow from the mean Born charges, since their principal values run from 2.31 to 3.60 for Ca, from 1.98 to 4.99 for Sc, from −3.17 to −1.61 for Te and from −3.16 to −1.61 for Se."]}, "run_times": {"this_property": ["r²SCAN DFPT Γ-point phonons, permittivity and Born charges with their ground state (12 atoms, 144 k-points, further k-points of its own for the field's response): 3.4 min on 16 vCPUs (Intel Xeon)."]}}